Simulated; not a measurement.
{"layers_of": "Zn", "formula": "Zn", "series": "Only the coverage changes.", "face": "Co(0001)", "about": "Part of a network of reactions for the thermal atomic layer deposition of Co on itself. The slab was cut from the crystal at rev-vdW-DF2's lattice (a = 2.478, c = 4.003 Å), and is 6.0 Å thick, with its lowest 50% of atoms held. It's a magnet in rev-vdW-DF2, with up to 1.7 μB on an atom, and the learned potentials that proposed its structures take no spin. In rev-vdW-DF2's tests of this slab with Cl, CO and an adatom, a finer k-mesh than the energies' moved an energy of adsorption by up to 0.02 eV (1.2%), a wider cell (where the site was the same) by 0.01 eV (0.7%), and more held layers by 0.02 eV (0.9%), where the percentages are of those energies' mean size. r²SCAN+rVV10 makes the clean slab a stronger magnet than rev-vdW-DF2 does (1.80 μB an atom against 1.67), and can stand apart on it: counted from CH₄ and H₂, it puts a C atom 0.67 eV higher, against at most 0.13 on the pure metals without spin.", "method": "Plane-wave PAW DFT in our DFT code. rev-vdW-DF2 made the structures and vibrations, from starts that learned potentials proposed, and r²SCAN+rVV10, optB88-vdW and RPBE are single points on those structures. optB88-vdW is close kin to rev-vdW-DF2, so their agreement shows little. RPBE has no dispersion, so it binds large fragments too weakly, to the slab and to each other. A star marks what is adsorbed. Energies are electronic, with no zero-point energy unless they say so. PET-MAD ran with D3 dispersion. The slab is Co64, with its lowest 32 atoms held, in a cell of 0.85 nm² by 20 Å, with a dipole correction. Its k-mesh is 2×2 shifted for structures and 3×3 shifted for energies, which are extrapolated from a Gaussian smearing of 0.2 eV. Each energy had a search for lower electronic states. rev-vdW-DF2's also tested for a magnet, and the other methods have spin only where it found one. Each layer is the lowest that was found with every copy whole and touching the slab, and with no atom of the slab over about 1.8 Å from its site. It has to repeat with the cell, so an order that doesn't fit is missed. Copies may not come within bonding distance, of about 1.25 single bonds, except by metal, Si or B atoms, or as bare P. Nothing here tests a layer against breaking up, or against a compound of the film.", "known_errors": ["Against 9 binding energies of H, O and small molecules on Ru, Rh and Ir, derived from measurements, the mean absolute error was 0.33 eV (29% of the mean size) in rev-vdW-DF2, 0.49 (43%) in r²SCAN+rVV10, 0.33 (29%) in optB88-vdW and 0.29 (25%) in RPBE. In rev-vdW-DF2, all of them were too strong. RPBE's error is mostly that of NH₃ and two alkanes, which it binds too weakly or not at all. In rev-vdW-DF2, 7 differences between them of over 0.2 eV (0.61 on average) were 25% off, and 100% had the right sign. So rev-vdW-DF2 missed our pass mark (0.2 eV and 25%, with differences under 50% off and 85% right in sign). Trends between faces are barely tested. No measured case had a halogen, a precursor or a large ligand, or was on Mo or a compound.", "Against the 7 densest layers seen in vacuum on Ru and Rh, the mean absolute error was 0.10 of a layer (17% of the mean size) in rev-vdW-DF2, 0.14 (23%) in r²SCAN+rVV10, 0.10 (17%) in optB88-vdW and 0.08 (14%) in RPBE. Ours end where one more molecule binds by under 30 kT, partly at assumed temperatures, and Cl's and Br's were 56% and 31% too dense in rev-vdW-DF2, though slow sticking may limit the measured ones. Against 2 measured falls of binding with coverage on Ru, the mean absolute error was 0.18 eV (41% of the mean size) in rev-vdW-DF2, 0.15 (34%) in r²SCAN+rVV10, 0.18 (40%) in optB88-vdW and 0.07 (16%) in RPBE. So rev-vdW-DF2 met our pass mark (20% in the layers, and 0.2 eV and 50% in the falls). No measured case was of a large ligand, or on Mo or a compound.", "For 42 random fragments and faces, a search twice as long from another seed differed by 0.010 eV a copy on average over 216 counts (4% of their mean change with coverage), and 0.24 at worst, where no atom of the slab had moved by over 0.8 Å. Where one had, it was 0.037 eV a copy on average over 69 counts (11% of their mean change with coverage), and 0.23 at worst.", "In 54 random cases with no spin in the narrower cells, VASP's r²SCAN+rVV10 gave the changes in a copy's mean energy with coverage within 0.011 eV of this program's on average (2.4% of their mean size), and 0.05 eV at worst."], "search": "At each count the learned potential PET-MAD began 64 to 96 relaxations, of ordered and random arrangements and of changes to the lowest. Another learned potential also ranked the lowest, with short anneals. DFT relaxed up to 4 of each count, and a lower one may exist.", "reaction": "Zn(g) → Zn*", "how_to_read": "A further copy's energy is the mean for those added since the row before. Structures have z from the clean slab's highest atom. Only the last listed copy vibrates, with everything else still, and it needn't be a typical one.", "clean_face_in_rev-vdW-DF2": {"sides_Å": [[9.91, 0.0], [-4.96, 8.58]], "repeats_of_its_smallest_cell": 16, "work_function_eV": 5.21, "highest_atoms_Å": "Co 0.00 1.43 -1.94; Co -1.24 3.57 -1.94; Co -2.48 5.72 -1.94; Co -3.72 7.87 -1.94; Co 2.48 1.43 -1.94; Co 1.24 3.57 -1.94; Co 0.00 5.72 -1.94; Co -1.24 7.87 -1.94; Co 4.96 1.43 -1.94; Co 3.72 3.57 -1.94; Co 2.48 5.72 -1.94; Co 1.24 7.87 -1.94; Co 7.44 1.43 -1.94; Co 6.20 3.58 -1.94; Co 4.96 5.72 -1.94; Co 3.72 7.87 -1.94; Co 1.24 0.71 0.00; Co 0.00 2.86 0.00; Co -1.24 5.01 0.00; Co -2.48 7.15 0.00; Co 3.72 0.72 0.00; Co 2.47 2.86 0.00; Co 1.24 5.01 0.00; Co 0.00 7.15 0.00; Co 6.19 0.71 0.00; Co 4.95 2.86 0.00; Co 3.72 5.01 0.00; Co 2.48 7.15 0.00; Co 8.67 0.71 0.00; Co 7.43 2.86 0.00; Co 6.19 5.01 0.00; Co 4.95 7.15 0.00"}, "layers": [{"copies": 1, "per_nm²": 1.2, "each_further_copy_eV": {"rev-vdW-DF2": -1.4, "r²SCAN+rVV10": -1.75, "optB88-vdW": -1.36, "RPBE": -0.96, "range": "0.79 eV, 58% of their mean size (0.39 eV without RPBE)", "signs": "agree"}, "in_rev-vdW-DF2": {"copies_by_their_bonds": {"Zn to 3 Co": 1}, "bonds_to_the_slab_Å": {"Zn–Co": "2.47"}, "mean_bader_charge_e": 0.17, "work_function_eV": 4.71, "moment_of_the_cell_μB": {"clean": 106.89, "with_it": 106.57}, "largest_move_of_a_slab_atom_Å": 0.03, "the_last_copy's_wavenumbers_cm-1": "61 61 157", "structure_Å": "Zn 4.96 4.29 2.00"}}, {"copies": 4, "per_nm²": 4.7, "each_further_copy_eV": {"rev-vdW-DF2": -1.46, "r²SCAN+rVV10": -1.91, "optB88-vdW": -1.41, "RPBE": -1.0, "range": "0.91 eV, 63% of their mean size (0.50 eV without RPBE)", "signs": "agree"}, "mean_of_all_copies_eV": {"rev-vdW-DF2": -1.44, "r²SCAN+rVV10": -1.87, "optB88-vdW": -1.4, "RPBE": -0.99}, "in_rev-vdW-DF2": {"copies_by_their_bonds": {"Zn to 3 Co": 4}, "bonds_to_the_slab_Å": {"Zn–Co": "2.44 to 2.88"}, "to_the_nearest_other_copy_Å": "2.50 to 2.51", "contacts_of_bonding_length_between_copies": {"Zn–Zn": 4}, "mean_bader_charge_e": 0.1, "work_function_eV": 4.53, "moment_of_the_cell_μB": {"clean": 106.89, "with_it": 104.87}, "largest_move_of_a_slab_atom_Å": 0.02, "the_last_copy's_wavenumbers_cm-1": "23 144 174", "structure_Å": "Zn 0.89 1.92 2.07; Zn -0.48 4.01 2.08; Zn -3.28 8.12 2.07; Zn -1.62 6.23 2.07"}}, {"copies": 6, "per_nm²": 7.1, "each_further_copy_eV": {"rev-vdW-DF2": -1.61, "r²SCAN+rVV10": -2.01, "optB88-vdW": -1.54, "RPBE": -1.15, "range": "0.86 eV, 55% of their mean size (0.47 eV without RPBE)", "signs": "agree"}, "mean_of_all_copies_eV": {"rev-vdW-DF2": -1.5, "r²SCAN+rVV10": -1.91, "optB88-vdW": -1.45, "RPBE": -1.04}, "in_rev-vdW-DF2": {"copies_by_their_bonds": {"Zn to 3 Co": 6}, "bonds_to_the_slab_Å": {"Zn–Co": "2.45 to 2.57"}, "to_the_nearest_other_copy_Å": "2.64 to 2.65", "contacts_of_bonding_length_between_copies": {"Zn–Zn": 9}, "mean_bader_charge_e": 0.08, "work_function_eV": 4.53, "moment_of_the_cell_μB": {"clean": 106.89, "with_it": 104.03}, "largest_move_of_a_slab_atom_Å": 0.03, "the_last_copy's_wavenumbers_cm-1": "62 127 144", "structure_Å": "Zn 0.00 4.19 2.08; Zn 1.33 6.50 2.08; Zn -3.62 7.81 2.07; Zn 0.01 1.54 2.07; Zn -1.33 6.49 2.07; Zn 8.59 -0.78 2.07"}}, {"copies": 8, "per_nm²": 9.4, "each_further_copy_eV": {"rev-vdW-DF2": -1.52, "r²SCAN+rVV10": -2.0, "optB88-vdW": -1.46, "RPBE": -1.04, "range": "0.96 eV, 64% of their mean size (0.54 eV without RPBE)", "signs": "agree"}, "mean_of_all_copies_eV": {"rev-vdW-DF2": -1.5, "r²SCAN+rVV10": -1.94, "optB88-vdW": -1.45, "RPBE": -1.04}, "in_rev-vdW-DF2": {"copies_by_their_bonds": {"Zn to 3 Co": 8}, "bonds_to_the_slab_Å": {"Zn–Co": "2.45 to 2.71"}, "to_the_nearest_other_copy_Å": "2.61 to 2.65", "contacts_of_bonding_length_between_copies": {"Zn–Zn": 14}, "mean_bader_charge_e": 0.07, "work_function_eV": 4.57, "moment_of_the_cell_μB": {"clean": 106.89, "with_it": 103.26}, "largest_move_of_a_slab_atom_Å": 0.04, "the_last_copy's_wavenumbers_cm-1": "97 129 135", "structure_Å": "Zn 3.65 2.05 2.08; Zn -2.35 4.41 2.09; Zn 2.61 5.59 2.08; Zn -3.58 2.04 2.13; Zn 9.89 5.63 2.10; Zn 1.45 7.97 2.12; Zn 3.73 -0.58 2.09; Zn 4.92 4.37 2.11"}}, {"copies": 10, "per_nm²": 11.8, "each_further_copy_eV": {"rev-vdW-DF2": -1.74, "r²SCAN+rVV10": -2.3, "optB88-vdW": -1.66, "RPBE": -1.26, "range": "1.04 eV, 60% of their mean size (0.64 eV without RPBE)", "signs": "agree"}, "mean_of_all_copies_eV": {"rev-vdW-DF2": -1.55, "r²SCAN+rVV10": -2.01, "optB88-vdW": -1.49, "RPBE": -1.08}, "in_rev-vdW-DF2": {"copies_by_their_bonds": {"Zn to 3 Co": 10}, "bonds_to_the_slab_Å": {"Zn–Co": "2.48 to 2.66"}, "to_the_nearest_other_copy_Å": "2.62 to 2.68", "contacts_of_bonding_length_between_copies": {"Zn–Zn": 21}, "mean_bader_charge_e": 0.06, "work_function_eV": 4.66, "moment_of_the_cell_μB": {"clean": 106.89, "with_it": 102.9}, "largest_move_of_a_slab_atom_Å": 0.04, "the_last_copy's_wavenumbers_cm-1": "89 126 141", "structure_Å": "Zn 3.73 3.44 2.11; Zn 8.68 2.14 2.23; Zn 5.08 8.42 2.12; Zn 6.00 2.12 2.12; Zn 5.08 5.78 2.11; Zn 2.39 5.77 2.11; Zn 1.44 2.12 2.12; Zn -2.55 4.47 2.12; Zn 0.08 4.47 2.12; Zn 7.32 -0.16 2.12"}}, {"copies": 12, "per_nm²": 14.1, "each_further_copy_eV": {"rev-vdW-DF2": -1.65, "r²SCAN+rVV10": -2.19, "optB88-vdW": -1.57, "RPBE": -1.12, "range": "1.07 eV, 66% of their mean size (0.62 eV without RPBE)", "signs": "agree"}, "mean_of_all_copies_eV": {"rev-vdW-DF2": -1.57, "r²SCAN+rVV10": -2.04, "optB88-vdW": -1.51, "RPBE": -1.09}, "in_rev-vdW-DF2": {"copies_by_their_bonds": {"Zn to 3 Co": 12}, "bonds_to_the_slab_Å": {"Zn–Co": "2.52 to 2.68"}, "to_the_nearest_other_copy_Å": "2.62 to 2.65", "contacts_of_bonding_length_between_copies": {"Zn–Zn": 27}, "mean_bader_charge_e": 0.05, "work_function_eV": 4.74, "moment_of_the_cell_μB": {"clean": 106.89, "with_it": 102.42}, "largest_move_of_a_slab_atom_Å": 0.07, "the_last_copy's_wavenumbers_cm-1": "106 118 131", "structure_Å": "Zn 2.39 1.36 2.16; Zn -1.23 2.35 2.13; Zn 1.07 6.33 2.13; Zn 0.11 0.05 2.16; Zn 3.73 6.32 2.16; Zn -1.22 7.64 2.13; Zn 6.40 3.68 2.13; Zn 7.35 0.05 2.17; Zn -3.53 6.33 2.12; Zn 5.08 1.36 2.17; Zn 3.73 3.69 2.16; Zn 1.07 3.67 2.12"}}, {"copies": 14, "per_nm²": 16.5, "each_further_copy_eV": {"rev-vdW-DF2": -1.45, "r²SCAN+rVV10": -2.38, "optB88-vdW": -1.31, "RPBE": -0.84, "range": "1.54 eV, 103% of their mean size (1.07 eV without RPBE)", "signs": "agree"}, "mean_of_all_copies_eV": {"rev-vdW-DF2": -1.55, "r²SCAN+rVV10": -2.09, "optB88-vdW": -1.48, "RPBE": -1.05}, "in_rev-vdW-DF2": {"copies_by_their_bonds": {"Zn to 3 Co": 14}, "bonds_to_the_slab_Å": {"Zn–Co": "2.50 to 2.68"}, "to_the_nearest_other_copy_Å": "2.43 to 2.63", "contacts_of_bonding_length_between_copies": {"Zn–Zn": 36}, "mean_bader_charge_e": 0.05, "work_function_eV": 4.77, "moment_of_the_cell_μB": {"clean": 106.89, "with_it": 102.31}, "largest_move_of_a_slab_atom_Å": 0.03, "the_last_copy's_wavenumbers_cm-1": "101 152 207", "structure_Å": "Zn 7.47 -0.05 2.19; Zn 3.75 2.21 2.18; Zn 2.44 -0.06 2.19; Zn -1.29 6.42 2.19; Zn 6.19 2.20 2.19; Zn 1.25 2.14 2.22; Zn 0.00 4.30 2.23; Zn -1.24 2.14 2.23; Zn 0.00 -0.23 2.15; Zn -2.65 4.39 2.16; Zn 4.98 5.71 2.09; Zn 2.67 4.41 2.15; Zn 4.96 0.00 2.27; Zn 1.30 6.43 2.19"}}, {"copies": 16, "per_nm²": 18.8, "each_further_copy_eV": {"rev-vdW-DF2": -1.63, "r²SCAN+rVV10": -2.79, "optB88-vdW": -1.45, "RPBE": -1.06, "range": "1.73 eV, 100% of their mean size (1.34 eV without RPBE)", "signs": "agree"}, "mean_of_all_copies_eV": {"rev-vdW-DF2": -1.56, "r²SCAN+rVV10": -2.18, "optB88-vdW": -1.47, "RPBE": -1.05}, "in_rev-vdW-DF2": {"copies_by_their_bonds": {"Zn to 3 Co": 16}, "bonds_to_the_slab_Å": {"Zn–Co": "2.63 to 2.64"}, "to_the_nearest_other_copy_Å": "2.48", "contacts_of_bonding_length_between_copies": {"Zn–Zn": 48}, "mean_bader_charge_e": 0.04, "work_function_eV": 4.76, "moment_of_the_cell_μB": {"clean": 106.89, "with_it": 102.21}, "largest_move_of_a_slab_atom_Å": 0.01, "the_last_copy's_wavenumbers_cm-1": "90 203 204", "structure_Å": "Zn 2.48 4.29 2.22; Zn 2.48 0.00 2.22; Zn 0.00 4.29 2.22; Zn -2.48 4.29 2.22; Zn -1.24 6.44 2.22; Zn 1.24 2.15 2.22; Zn -3.72 6.44 2.22; Zn 3.72 2.15 2.22; Zn 0.00 0.00 2.22; Zn 1.24 6.44 2.22; Zn 4.96 4.29 2.22; Zn 7.43 0.00 2.22; Zn -1.24 2.15 2.22; Zn 3.72 6.44 2.22; Zn 6.20 2.15 2.22; Zn 4.96 0.00 2.22"}}], "denser_layers": "With 17 copies PET-MAD's relaxations left no such layer: a copy rose out of contact with the slab (32 starts). DFT didn't try that count. So the last row is where the search ended, and a real layer may saturate before or after it.", "unevenness": "In rev-vdW-DF2 these counts lie above patches of a thinner and a denser layer: 4 (0.50 eV a cell), 6 (0.42 eV a cell), 8 (0.51 eV a cell). Either the copies gather into islands, or the cell or the search missed a lower arrangement.", "whether_the_methods_agree_on_further_copies": {"margin_eV": 0.05, "on_each_member's_sign": {"agree": 8, "disagree": 0}, "on_each_pair's_order": {"agree": 13, "disagree": 9, "too_close_to_tell": 6}}, "at_equilibrium": {"about": "Which of these counts, or none, has the lowest free energy under 10 Pa of Zn as an ideal gas. Every copy is given the last one's harmonic vibrations, or the nearest row's where that copy isn't bound as most are, with modes under 50 cm⁻¹ raised to that. The entropy of their arrangement is left out, so it's rough, and it says nothing of how fast the layer forms, or of whether it reacts instead.", "°C": [200, 300, 400], "copies": {"rev-vdW-DF2": ["16 or more", "16 or more", 12], "r²SCAN+rVV10": ["16 or more", "16 or more", "16 or more"], "optB88-vdW": ["16 or more", "16 or more", 12], "RPBE": [12, 0, 0]}, "the_next_lowest_in_rev-vdW-DF2": ["14, at +1.13 eV a cell", "14, at +0.70 eV a cell", "16, at +0.17 eV a cell"]}, "doubts": ["Some of these results are doubtful; see the notes after them."], "notes_on_the_results": {"doubts": ["The layer of 8 changes the cell's moment by -3.6 μB in rev-vdW-DF2, but by -1.6 in r²SCAN+rVV10, so their magnetic states may differ.", "The layer of 10 changes the cell's moment by -4.0 μB in rev-vdW-DF2, but by -1.8 in r²SCAN+rVV10, so their magnetic states may differ.", "The layer of 12 changes the cell's moment by -4.5 μB in rev-vdW-DF2, but by -1.7 in r²SCAN+rVV10, so their magnetic states may differ.", "The layer of 14 changes the cell's moment by -4.6 μB in rev-vdW-DF2, but by -2.0 in r²SCAN+rVV10, so their magnetic states may differ.", "The layer of 16 changes the cell's moment by -4.7 μB in rev-vdW-DF2, but by -1.4 in r²SCAN+rVV10, so their magnetic states may differ."]}, "run_times": ["a search for a fragment's layers with the learned potential PET-MAD (84 atoms): 1,005 s on 16 vCPUs (AMD EPYC).", "anneals by molecular dynamics, and relaxations with a learned potential, and not DFT, 8 runs (65 to 80 atoms): 76 to 145 s each on one shared H100.", "relaxations with a learned potential, and not DFT, 8 runs (65 to 80 atoms): 1 to 3 s each on one shared H100.", "rev-vdW-DF2 relaxation of a slab in our DFT code, 30 runs (64 to 80 atoms): 65 to 381 s each on 16 vCPUs (AMD EPYC, Intel Xeon).", "rev-vdW-DF2 single point on a slab in our DFT code, with a search for lower electronic states, 10 runs (64 to 80 atoms): 121 to 409 s each on 16 vCPUs (AMD EPYC, Intel Xeon).", "r²SCAN+rVV10 single point on a slab in our DFT code, with a search for lower electronic states, 9 runs (64 to 80 atoms): 273 to 784 s each on 16 vCPUs (AMD EPYC, Intel Xeon).", "optB88-vdW single point on a slab in our DFT code, with a search for lower electronic states, 9 runs (64 to 80 atoms): 120 to 443 s each on 16 vCPUs (AMD EPYC, Intel Xeon).", "RPBE single point on a slab in our DFT code, with a search for lower electronic states, 9 runs (64 to 80 atoms): 120 to 437 s each on 16 vCPUs (AMD EPYC, Intel Xeon).", "rev-vdW-DF2 force constants of an adsorbate by finite differences in our DFT code, 8 runs (65 to 80 atoms): 108 to 331 s each on 16 vCPUs (AMD EPYC, Intel Xeon)."]}